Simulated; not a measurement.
{"material": "amorphous GeO₂", "defect": "Nb in place of Ge", "method": "These results are calculated by density functional theory, in the hybrid HSE06 unless a key names another functional. The film is modelled by 6 periodic cells, with no surface, which were chosen from 11 for a low energy and a wide gap. First the learned potential PET-MAD-S 1.6 quenched them from the melt at about 60 K/ps, with springs to keep hot anions from pairing. r²SCAN then aged each by keeping whichever of over 100 local disturbances lowered it, and r²SCAN+rVV10 relaxed it to zero stress. Plain r²SCAN then relaxed its atoms once more. Each site is a random Ge atom of a cell. The film only relaxes about the defect, and isn't melted or annealed with it, so an impurity that was there during growth may be bonded otherwise. Our plane-wave PAW DFT code relaxed each charge at fixed volume and spin, first in r²SCAN (500 eV) from distorted starts and from the neighbouring charges' structures, and then in HSE06 (450 eV) from the best of those, at the k-point (¼, ¼, ¼), with Γ too for the band edges. Spin–orbit coupling and zero-point motion are left out. Charged cells have Kumagai and Oba's correction, and vertical levels that of Gake et al., both in our own code, with the film's dielectric constants from perturbation theory in r²SCAN, at Γ in one to three of its cells.", "known_error": "In our tests, mostly on vacancies, H and main-group guests in oxides and nitrides, a site's thermodynamic level in HSE06 moved by 0.05 eV in VASP at the same structures (root mean square), by 0.2 in a cell four times as large, and by 0.2 with 60% more starts, which moved a mean of six sites by 0.1. Most hardly moved, and a few by 1 eV or more. Those starts moved HSE06's vertical levels by 0.4 eV, and formation energies in both HSE06 and r²SCAN by 0.2, apart from two sites in Si₃N₄. Where we compared them, HSE06's gaps of such cells lay from about 1.5 eV under measured ones (SiO₂ and AlN) to about 1 over (Nb₂O₅), so whether a level near an edge is in a real film's gap isn't settled.", "check_against_measurements": "In HSE06, eleven vertical levels in amorphous oxides were 0.9 eV from measured absorption, photoemission and detrapping energies (root mean square), which misses our bar of 0.6, though an absorption also has the attraction that these leave out. The error in a change was 1.2 eV, against 2.1 for predicting none. HSE06's thermodynamic levels in two silicate glasses failed against redox potentials in melts: under 80% of pairs were in order, and changes were worse than predicting none. A melt compensates each charge and these cells don't, and the errors follow the defect's charge, by about 1 eV for each unit.", "definitions": "A level is the Fermi level at which two relaxed charges are equal in energy, whatever barrier lies between them. A vertical level keeps the atoms of its first charge, and has no attraction between electron and hole. Each method's edges are its own highest filled and lowest empty levels of the same cell with nothing added. They can be tail states, and they and the film's own traps can lie on the miscoordinated atoms that a fast quench leaves. U is the level at which a charge gains an electron less that at which it loses one. It is given only at sites where every carrier is on or beside the defect, and the spin on the Nb changes in both steps with no bond between anions made or broken, so its mean needn't be the difference of the mean levels. A carrier counts as spread if under about half of it lies in a sphere of 15 atoms' volume. So small a cell can't hold a shallow, hydrogen-like state. A state with no unpaired electron is spin-restricted. Each method has its own state of each charge, which is the lowest that it found, except that one with a spread carrier has to be 0.7 eV lower to count, and one with a carrier trapped elsewhere 0.5 eV. Charges that weren't tried can be lower, as the film itself can trap further carriers. A bond is any contact within 0.45 Å of the covalent radii's sum that no third atom bridges at over 80°. Formation energies have the Fermi level at the method's own valence edge, and exchange atoms with bcc Nb and Ge. They leave out what the glass itself gained, where undoing the defect shows a gain. If the Nb held all the change, its formal valence would be the charge plus 4. An atom's spin or share is that in its Voronoi cell.", "charges_tried": ["+1", "0", "−1"], "site": "4 of 6", "place_angstrom": [11.54, 9.73, 1.49], "bonds_of_the_Ge_that_was_there_in_r2scan": "O at 1.72, O at 1.73, O at 1.73, O at 1.82 Å", "the_host_cells_atoms_by_number_of_bonds_in_r2scan": {"Ge": {"4": 35, "5": 1}, "O": {"2": 71, "3": 1}}, "structure_before_relaxing_made_from_the_r2scan_host": {"lattice_angstrom": [[11.869, 0.055, -0.05], [0.055, 12.059, -0.165], [-0.05, -0.165, 12.231]], "positions_angstrom": {"Ge1": [2.55, 2.88, 2.69], "Ge2": [0.16, 8.13, 9.55], "Ge3": [2.22, 9.86, 6.77], "Ge4": [2.23, 8.12, 4.3], "Ge5": [9.19, 2.96, 6.04], "Ge6": [11.21, 7.44, 3.66], "Ge7": [11.16, 3.97, 8.07], "Ge8": [5.9, 1.23, 11.0], "Ge9": [8.82, 8.25, 9.52], "Ge10": [4.68, 5.85, 8.45], "Ge11": [6.89, 10.37, 10.67], "Ge12": [6.5, 4.24, 6.69], "Ge13": [1.86, 4.73, -0.04], "Ge14": [11.7, 7.22, 0.14], "Ge15": [7.9, 3.45, 0.23], "Ge16": [6.11, 8.48, 0.77], "Ge17": [5.13, 2.55, 4.39], "Ge18": [2.1, 11.96, 1.6], "Ge19": [2.7, 9.53, 9.87], "Ge20": [6.92, 7.27, 6.94], "Ge21": [1.34, 5.29, 4.46], "Ge22": [8.05, 2.07, 3.3], "Ge23": [4.08, 11.91, 5.46], "Ge24": [1.48, 6.04, 7.77], "Ge25": [4.33, 10.14, 2.8], "Ge26": [8.66, 8.74, 4.87], "Ge27": [9.0, 0.45, 7.82], "Ge28": [9.6, 11.22, 3.54], "Ge29": [2.97, 0.39, 11.22], "Ge30": [4.07, 6.73, 11.26], "Ge31": [6.05, 11.85, 8.08], "Ge32": [10.84, 10.35, 6.32], "Ge33": [8.56, 6.64, -0.04], "Ge34": [0.94, 2.29, 9.94], "Ge35": [9.85, 2.2, 10.27], "O36": [4.37, 1.22, 11.84], "O37": [3.28, 5.21, 11.53], "O38": [9.49, 7.68, 3.72], "O39": [2.87, 8.48, 5.87], "O40": [5.21, 7.05, 7.27], "O41": [9.08, 0.69, 3.06], "O42": [11.48, 9.03, -0.09], "O43": [8.48, 9.67, 10.5], "O44": [2.34, 1.27, 9.86], "O45": [1.59, 5.37, 6.18], "O46": [4.82, 11.51, 6.96], "O47": [8.25, 10.3, 4.19], "O48": [10.06, 11.11, 7.69], "O49": [2.01, 1.22, 2.9], "O50": [0.86, 10.82, 2.06], "O51": [10.17, 6.46, 0.57], "O52": [7.54, 5.65, 6.63], "O53": [7.71, 5.16, 0.26], "O54": [5.86, 9.32, 11.59], "O55": [7.14, 8.13, 5.43], "O56": [6.97, 11.96, 11.39], "O57": [2.97, 5.57, 8.55], "O58": [11.41, 1.43, 10.43], "O59": [11.81, 8.03, 2.08], "O60": [10.42, 8.44, 8.9], "O61": [5.25, 6.39, 10.01], "O62": [7.65, 2.96, 6.9], "O63": [6.16, 10.44, 9.09], "O64": [4.88, 11.04, 4.17], "O65": [0.99, 5.97, 0.82], "O66": [6.55, 1.58, 4.04], "O67": [5.6, 1.16, 9.27], "O68": [3.53, 10.83, 10.68], "O69": [0.2, 6.82, 10.7], "O70": [10.42, 4.11, 6.49], "O71": [7.63, 2.86, 1.83], "O72": [0.49, 8.37, 4.62], "O73": [2.22, 3.44, 1.09], "O74": [8.57, 6.8, 10.47], "O75": [0.52, 10.03, 7.06], "O76": [4.27, 3.02, 2.95], "O77": [3.05, 8.03, 10.7], "O78": [5.58, 4.02, 5.22], "O79": [4.06, 1.57, 5.38], "O80": [1.22, 7.71, 8.17], "O81": [4.9, 7.24, 0.55], "O82": [5.77, 9.34, 2.24], "O83": [9.91, 8.88, 6.08], "O84": [9.36, 2.65, 11.87], "O85": [0.59, 2.75, 8.27], "O86": [3.69, 11.22, 1.59], "O87": [1.74, 0.5, 0.17], "O88": [1.66, 3.67, 3.96], "O89": [2.48, 11.26, 5.71], "O90": [5.43, 4.32, 8.06], "O91": [10.85, 11.23, 4.78], "O92": [9.81, 1.43, 6.62], "O93": [7.74, 8.15, 8.17], "O94": [8.78, 1.07, 9.45], "O95": [2.99, 9.04, 3.05], "O96": [2.46, 6.46, 3.79], "O97": [8.94, 3.17, 4.34], "O98": [7.73, 7.87, 0.89], "O99": [10.05, 10.32, 2.1], "O100": [0.96, 9.63, 10.01], "O101": [9.92, 3.64, 9.26], "O102": [11.85, 5.51, 8.38], "O103": [7.47, 12.08, 7.09], "O104": [0.98, 3.76, 10.89], "O105": [3.17, 9.77, 8.22], "O106": [11.57, 5.76, 3.92], "O107": [6.6, 2.77, 11.36], "Nb108": [11.54, 9.73, 1.49]}}, "gap_in_hse06_ev": 5.14, "gap_in_r2scan_ev": 3.87, "levels": [{"charges": "+1/0", "above_valence_edge_in_hse06_ev": 4.42, "below_conduction_edge_in_hse06_ev": 0.72, "above_valence_edge_in_r2scan_ev": 3.6}, {"charges": "0/−1", "above_valence_edge_in_hse06_ev": 3.74, "below_conduction_edge_in_hse06_ev": 1.39, "above_valence_edge_in_r2scan_ev": 2.68}, {"charges": "+1/−1", "above_valence_edge_in_hse06_ev": 4.08, "below_conduction_edge_in_hse06_ev": 1.06, "above_valence_edge_in_r2scan_ev": 3.14}], "vertical_levels": [{"from_charge": "0", "to_charge": "+1", "above_valence_edge_in_hse06_ev": 3.18, "below_conduction_edge_in_hse06_ev": 1.96}, {"from_charge": "−1", "to_charge": "0", "above_valence_edge_in_hse06_ev": 2.03, "below_conduction_edge_in_hse06_ev": 3.11}], "u_by_charge_in_hse06_ev": {"0": -0.68}, "gained_by_the_glass_itself_in_hse06_ev": 0.87, "gained_by_the_glass_itself_in_r2scan_ev": 0.84, "states_in_hse06": [{"charge": "+1", "unpaired_electrons": 0, "lowest_of_the_charges_tried_at_fermi_levels": "below 4.08 eV", "formation_energy_in_r2scan_ev": -5.64, "correction_included_in_hse06_ev": 0.36, "bonds_of_the_added_Nb": "O at 1.83, O at 1.84, O at 1.87, O at 1.91, O at 2.19 Å", "unpaired_electrons_tried_in_either_method": [0], "starts": {"HSE06": 1, "r²SCAN": 12}, "largest_force_ev_per_angstrom": 0.043, "relaxed_positions_of_atoms_that_moved_over_0.15_angstrom": {"Ge1": [2.56, 3.14, 2.83], "Ge3": [2.15, 10.0, 6.64], "Ge4": [2.39, 8.29, 4.15], "Ge6": [10.08, 6.68, 2.84], "Ge8": [5.93, 0.95, 10.92], "Ge9": [8.93, 7.88, 10.0], "Ge10": [4.57, 5.75, 8.65], "Ge11": [7.05, 10.13, 10.53], "Ge12": [6.57, 4.32, 6.86], "Ge13": [1.68, 4.65, 0.09], "Ge14": [12.31, 7.18, 0.39], "Ge15": [7.79, 3.3, 0.16], "Ge16": [5.95, 8.58, 0.65], "Ge17": [5.13, 2.68, 4.63], "Ge18": [2.04, 12.29, 1.62], "Ge19": [2.5, 9.65, 9.78], "Ge20": [6.93, 7.27, 7.42], "Ge21": [0.96, 5.54, 4.33], "Ge23": [4.24, 11.94, 5.41], "Ge25": [4.44, 10.34, 2.71], "Ge26": [8.59, 8.62, 5.03], "Ge28": [9.35, 11.11, 3.56], "Ge30": [3.7, 6.94, 11.36], "Ge31": [6.15, 11.65, 7.95], "Ge32": [10.75, 10.41, 6.21], "Ge33": [8.25, 6.33, 0.41], "O36": [4.46, 1.08, 11.83], "O37": [2.28, 6.14, 12.07], "O38": [8.82, 7.4, 3.8], "O39": [2.49, 8.45, 5.87], "O40": [5.21, 7.11, 7.73], "O41": [8.71, 0.45, 2.91], "O42": [11.08, 7.72, 1.75], "O43": [8.63, 9.44, 10.74], "O45": [1.25, 5.71, 6.02], "O46": [5.05, 11.17, 6.72], "O47": [8.11, 10.13, 4.28], "O48": [9.85, 10.97, 7.6], "O49": [2.1, 1.46, 2.99], "O50": [0.56, 11.39, 1.85], "O51": [9.27, 5.69, 1.68], "O53": [7.29, 4.95, 0.0], "O54": [5.93, 9.0, 11.24], "O55": [7.33, 8.45, 6.21], "O56": [6.97, 11.68, 11.31], "O57": [2.92, 5.44, 8.2], "O58": [11.51, 1.63, 10.57], "O59": [13.0, 8.77, 0.8], "O60": [10.31, 8.13, 8.96], "O61": [4.65, 5.85, 10.4], "O63": [6.64, 10.23, 8.83], "O64": [4.96, 11.47, 3.9], "O65": [0.31, 5.41, 0.87], "O66": [6.52, 1.77, 4.16], "O67": [5.44, 0.73, 9.26], "O68": [3.31, 10.79, 10.79], "O69": [-0.08, 7.07, 11.01], "O72": [0.94, 9.25, 3.72], "O73": [2.58, 3.66, 1.17], "O74": [9.11, 6.69, 11.25], "O75": [0.47, 10.27, 6.9], "O76": [4.22, 3.28, 3.28], "O77": [3.11, 8.08, 10.22], "O78": [5.53, 4.14, 5.48], "O79": [4.19, 1.61, 5.65], "O81": [4.52, 7.59, 0.61], "O82": [5.84, 9.87, 1.8], "O83": [10.17, 8.82, 5.76], "O86": [3.29, 11.09, 1.65], "O87": [1.84, 0.89, 0.2], "O88": [1.41, 3.96, 3.82], "O89": [2.64, 11.24, 5.5], "O90": [5.58, 4.37, 8.29], "O91": [10.58, 11.42, 4.78], "O92": [9.93, 1.5, 6.79], "O93": [7.59, 7.43, 9.01], "O94": [8.95, 0.99, 9.54], "O95": [3.8, 8.85, 3.36], "O96": [2.02, 6.71, 3.54], "O97": [9.1, 2.91, 4.29], "O98": [7.35, 7.66, 1.08], "O99": [10.14, 10.08, 2.36], "O100": [0.77, 9.63, 10.06], "O103": [7.48, 12.34, 7.08], "O104": [1.49, 3.76, 10.78], "O105": [2.96, 10.08, 8.16], "O106": [11.15, 5.86, 3.93], "O107": [6.73, 2.44, 11.17], "Nb108": [11.95, 9.69, 2.1]}}, {"charge": "0", "unpaired_electrons": 1, "carriers": "on or beside the defect", "formation_energy_in_r2scan_ev": -2.04, "bonds_of_the_added_Nb": "O at 1.89, O at 1.94, O at 1.95, O at 1.97, O at 2.20 Å", "atoms_with_most_spin": [{"atom": "Nb108", "spin": 0.71}], "other_minima": [{"uncorrected_energy_over_this_in_hse06_ev": -0.19, "unpaired_electrons": 1, "carriers": "some trapped elsewhere in the film"}], "unpaired_electrons_tried_in_either_method": [1], "starts": {"HSE06": 2, "r²SCAN": 15}, "largest_force_ev_per_angstrom": 0.011, "relaxed_positions_of_atoms_that_moved_over_0.15_angstrom": {"Ge1": [2.63, 3.2, 2.79], "Ge3": [2.14, 10.03, 6.59], "Ge4": [2.44, 8.3, 4.13], "Ge6": [10.11, 6.69, 2.83], "Ge8": [5.87, 0.99, 10.95], "Ge9": [8.94, 7.97, 9.96], "Ge10": [4.63, 5.78, 8.62], "Ge11": [7.08, 10.21, 10.5], "Ge12": [6.65, 4.36, 6.87], "Ge13": [1.73, 4.69, 0.07], "Ge14": [12.27, 7.25, 0.39], "Ge15": [7.77, 3.35, 0.15], "Ge16": [5.98, 8.64, 0.64], "Ge17": [5.12, 2.79, 4.63], "Ge18": [1.99, 12.27, 1.77], "Ge19": [2.5, 9.65, 9.75], "Ge20": [6.97, 7.31, 7.36], "Ge21": [1.01, 5.55, 4.31], "Ge23": [4.21, 12.02, 5.38], "Ge25": [4.45, 10.35, 2.72], "Ge28": [9.34, 11.12, 3.38], "Ge30": [3.77, 6.97, 11.31], "Ge31": [6.12, 11.75, 7.95], "Ge32": [10.74, 10.41, 6.1], "Ge33": [8.27, 6.39, 0.4], "O36": [4.42, 1.02, 11.91], "O37": [2.39, 6.11, 11.97], "O38": [8.81, 7.35, 3.78], "O39": [2.56, 8.48, 5.87], "O40": [5.25, 7.11, 7.65], "O41": [8.63, 0.52, 2.88], "O42": [11.04, 7.75, 1.74], "O43": [8.68, 9.56, 10.64], "O45": [1.3, 5.63, 6.01], "O46": [5.0, 11.29, 6.74], "O47": [8.12, 10.11, 4.13], "O48": [9.81, 10.95, 7.49], "O49": [2.38, 1.5, 3.01], "O50": [0.52, 11.56, 2.27], "O51": [9.3, 5.7, 1.64], "O52": [7.6, 5.81, 6.72], "O53": [7.33, 5.02, -0.07], "O54": [6.02, 9.04, 11.23], "O55": [7.31, 8.47, 6.12], "O56": [6.98, 11.75, 11.3], "O57": [2.98, 5.44, 8.2], "O58": [11.49, 1.61, 10.6], "O59": [12.99, 8.81, 0.74], "O60": [10.33, 8.12, 8.93], "O61": [4.77, 5.93, 10.36], "O62": [7.81, 3.08, 6.87], "O63": [6.6, 10.32, 8.83], "O64": [4.97, 11.5, 3.91], "O65": [0.38, 5.47, 0.88], "O66": [6.5, 1.86, 4.14], "O67": [5.42, 0.83, 9.27], "O68": [3.31, 10.76, 10.81], "O69": [-0.04, 7.0, 10.97], "O72": [1.01, 9.21, 3.73], "O73": [2.63, 3.66, 1.11], "O74": [9.1, 6.8, 11.24], "O75": [0.44, 10.27, 6.82], "O76": [4.25, 3.51, 3.32], "O77": [3.18, 8.09, 10.13], "O78": [5.58, 4.22, 5.51], "O79": [4.17, 1.7, 5.62], "O81": [4.55, 7.66, 0.56], "O82": [5.85, 9.94, 1.77], "O83": [10.15, 8.81, 5.7], "O86": [3.25, 11.06, 1.69], "O87": [1.77, 0.8, 0.3], "O88": [1.38, 3.97, 3.72], "O89": [2.62, 11.31, 5.49], "O90": [5.65, 4.39, 8.3], "O91": [10.54, 11.39, 4.66], "O92": [9.94, 1.47, 6.73], "O93": [7.59, 7.54, 8.96], "O94": [8.96, 0.97, 9.48], "O95": [3.91, 8.84, 3.4], "O96": [2.14, 6.68, 3.58], "O97": [9.1, 2.96, 4.27], "O98": [7.36, 7.69, 1.1], "O100": [0.77, 9.59, 10.04], "O102": [11.97, 5.44, 8.44], "O103": [7.45, 12.4, 7.07], "O104": [1.44, 3.75, 10.78], "O105": [2.91, 10.15, 8.14], "O106": [11.2, 5.9, 3.93], "O107": [6.62, 2.5, 11.23], "Nb108": [11.92, 9.73, 2.12]}}, {"charge": "−1", "unpaired_electrons": 0, "carriers": "on or beside the defect", "lowest_of_the_charges_tried_at_fermi_levels": "above 4.08 eV", "formation_energy_in_r2scan_ev": 0.64, "correction_included_in_hse06_ev": 0.22, "bonds_of_the_added_Nb": "O at 1.90, O at 1.91, O at 1.92, O at 1.95, O at 2.04, Ge at 2.87 Å", "other_minima": [{"uncorrected_energy_over_this_in_hse06_ev": -0.26, "unpaired_electrons": 0, "carriers": "some trapped elsewhere in the film"}], "unpaired_electrons_tried_in_either_method": [0, 2], "starts": {"HSE06": 2, "r²SCAN": 17}, "largest_force_ev_per_angstrom": 0.041, "relaxed_positions_of_atoms_that_moved_over_0.15_angstrom": {"Ge1": [2.33, 2.94, 2.78], "Ge3": [2.16, 9.83, 6.6], "Ge4": [2.28, 8.21, 3.98], "Ge6": [10.34, 7.13, 3.12], "Ge8": [5.98, 1.12, 10.93], "Ge9": [9.01, 7.97, 10.04], "Ge10": [4.59, 5.75, 8.68], "Ge11": [7.07, 10.26, 10.57], "Ge13": [1.66, 4.63, 0.02], "Ge14": [12.23, 7.28, 0.16], "Ge16": [6.09, 8.62, 0.68], "Ge17": [4.99, 2.66, 4.53], "Ge18": [1.91, 12.05, 1.53], "Ge20": [6.93, 7.29, 7.48], "Ge21": [0.96, 5.43, 4.4], "Ge25": [4.41, 10.27, 2.72], "Ge26": [8.54, 8.65, 5.15], "Ge28": [9.32, 11.14, 3.68], "Ge30": [3.91, 6.8, 11.41], "Ge31": [6.2, 11.77, 7.96], "Ge33": [8.56, 6.51, 0.54], "O37": [2.74, 5.78, 12.14], "O38": [8.79, 7.33, 4.09], "O39": [2.44, 8.35, 5.73], "O40": [5.21, 7.13, 7.79], "O41": [8.67, 0.48, 3.01], "O42": [10.92, 8.44, 0.46], "O43": [8.65, 9.55, 10.71], "O44": [2.34, 1.15, 9.72], "O45": [1.48, 5.4, 6.07], "O46": [5.05, 11.31, 6.79], "O47": [8.07, 10.19, 4.43], "O49": [1.86, 1.25, 2.89], "O50": [0.51, 11.05, 1.58], "O51": [9.62, 6.06, 1.82], "O52": [7.4, 5.81, 6.65], "O53": [7.54, 5.12, 0.22], "O54": [5.97, 9.14, 11.31], "O55": [7.27, 8.54, 6.35], "O56": [7.01, 11.83, 11.32], "O57": [2.9, 5.49, 8.43], "O58": [11.49, 1.59, 10.53], "O59": [13.22, 8.21, 1.26], "O60": [10.43, 8.25, 9.07], "O61": [4.93, 5.84, 10.38], "O62": [7.63, 3.08, 6.8], "O63": [6.6, 10.35, 8.89], "O64": [4.91, 11.4, 3.93], "O65": [0.26, 5.5, 0.6], "O66": [6.43, 1.78, 4.12], "O67": [5.6, 0.96, 9.23], "O69": [0.58, 6.96, 10.73], "O72": [0.91, 9.23, 3.62], "O74": [9.23, 6.69, 11.2], "O75": [0.52, 10.24, 6.95], "O76": [4.03, 3.1, 3.15], "O77": [3.3, 8.01, 10.32], "O78": [5.43, 4.15, 5.32], "O79": [4.09, 1.61, 5.59], "O81": [4.77, 7.51, 0.62], "O82": [5.87, 9.86, 1.87], "O83": [10.11, 8.89, 5.94], "O86": [3.34, 11.07, 1.6], "O87": [1.83, 0.68, 0.1], "O88": [1.29, 3.81, 3.85], "O89": [2.63, 11.17, 5.56], "O91": [10.52, 11.5, 4.92], "O92": [9.92, 1.63, 6.86], "O93": [7.72, 7.43, 9.01], "O94": [8.88, 1.1, 9.56], "O95": [3.79, 8.78, 3.33], "O96": [2.09, 6.53, 3.62], "O97": [9.05, 2.94, 4.32], "O98": [7.6, 7.88, 1.04], "O99": [10.05, 10.14, 2.48], "O103": [7.57, 12.31, 7.06], "O104": [1.47, 3.72, 10.69], "O105": [3.1, 9.83, 8.06], "O106": [11.17, 5.86, 4.13], "O107": [6.71, 2.63, 11.29], "Nb108": [11.71, 9.37, 1.98]}}]}